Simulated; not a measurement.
{"formula": "PaOCl2", "space_group": "Pbam", "property": "a calculation that gave no result", "of": {"calculation": "a calculation of field gradients", "settings": {"element": "Cl", "spin_orbit": false}}, "method": {"name": "a calculation of field gradients, for the crystal as relaxed in r²SCAN", "program": "dft"}, "notes": ["The remaining notes are on the crystal's structure and ground state.", "Few compounds of Pa have been made, so a missing competing phase is likelier than usual.", "A partly filled 5f shell has several states in r²SCAN, and a calculation can end in one that is up to 0.1 eV per atom above the lowest, with another gap and another ranking of the magnetic orders.", "r²SCAN puts the filled 5f levels of protactinium too high and the empty ones too low, so the real gap may be much wider than r²SCAN's, as it was by 1.5 to 2 eV in our tests of three dioxides.", "With spin–orbit coupling a gap in r²SCAN is usually too narrow, so it needn't be nearer the real one than the gap without.", "r²SCAN can choose the wrong magnetic order, or give one to a crystal that really has none."], "caution": "The crystal's structure or ground state is in some doubt; see the notes after the results.", "structure": {"cell": {"a": 15.507, "b": 18.087, "c": 4.01}, "sites": [["Pa", "4g", 0.1672, 0.2521, 0], ["Pa", "4g", 0.2166, 0.0285, 0], ["Pa", "4h", 0.1564, 0.6658, 0.5], ["O", "4g", 0.2379, 0.6509, 0], ["O", "4h", 0.2216, 0.2397, 0.5], ["O", "4h", 0.2281, 0.5581, 0.5], ["Cl", "4g", 0.0649, 0.5852, 0], ["Cl", "4g", 0.0737, 0.119, 0], ["Cl", "4g", 0.1355, 0.783, 0], ["Cl", "4g", 0.1754, 0.4054, 0], ["Cl", "4h", 0.0359, 0.2817, 0.5], ["Cl", "4h", 0.1208, 0.9568, 0.5]], "relaxed_in": "r²SCAN", "starting_structure": "a calculated one from the Materials Project"}, "ground_state": {"method": "r²SCAN", "program": "dft", "energy_above_hull_meV_per_atom": 0, "magnetic_order": "antiferromagnetic"}, "notes_on_the_results": {"notes": ["The electrons settled in another state when they were calculated again.", "The remaining notes are on the crystal's structure and ground state.", "The ground state's moments on protactinium are the spins alone, without the orbital moments that spin–orbit coupling brings. The real moments on protactinium, and their order, may be quite different, or they may vanish.", "The ground state's band edges weren't searched for again with spin–orbit coupling, so its gap with that may be too wide."]}, "run_times": {"this_calculation": ["r²SCAN single point with electric field gradients, with its SCF unconverged, 2 runs (48 atoms, 40 k-points, spin-polarised): 16 to 19 min each on 16 vCPUs (AMD EPYC).", "r²SCAN single point with electric field gradients, 2 runs (48 atoms, 40 k-points, spin-polarised): 16 to 18 min each on 16 vCPUs (AMD EPYC).", "Together these used 18 vCPU-hours."]}}